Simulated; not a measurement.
{"formula": "Hf3SiO8", "space_group": "I-42m", "property": "pair of antisites", "of": {"defect": "Hf and Si on each other's sites", "charge": 0}, "method": {"name": "r²SCAN supercell, relaxed in a fixed cell", "program": "dft", "known_error": "It wasn't checked against measurement; in seven tests a larger cell changed it by up to 0.34 eV, and may change it by more where the two atoms aren't neighbours or leave their sites."}, "notes": ["Two nearby atoms of unlike elements, from among Hf and Si, were exchanged in a supercell of 108 atoms that repeats every 10.4 Å, and all atoms were relaxed in the fixed cell.", "Only the neutral defect was calculated, though in a crystal with a gap a charged one may cost less.", "An element's sites are numbered in the order in which the structure lists them.", "The values leave out spin–orbit coupling.", "The remaining notes are on the crystal's structure and ground state.", "The gap in r²SCAN is typically 20 to 30% too narrow, by our tests."], "structure": {"cell": {"a": 4.934, "c": 10.405}, "sites": [["Hf", "2a", 0, 0, 0], ["Hf", "4d", 0, 0.5, 0.25], ["Si", "2b", 0, 0, 0.5], ["O", "8i", 0.19, 0.19, 0.1614], ["O", "8i", 0.2026, 0.2026, 0.4162]], "relaxed_in": "r²SCAN", "starting_structure": "an ordered model of a disordered alloy, made by putting other elements into a structure from the Materials Project or the Crystallography Open Database and relaxing it with the learned potential PET-OMat"}, "values": {"energy_to_exchange_two_nearby_atoms_eV": 1.77}, "ground_state": {"method": "r²SCAN", "program": "dft", "energy_above_hull_meV_per_atom": 58, "magnetic_order": "none"}, "notes_on_the_results": {"notes": ["The cheapest pair is Hf2–Si (3.59 Å), whose exchange takes 1.77 eV.", "The mean distance to the atoms that were nearest to each site goes from 2.02 to 1.67 Å with Si on Hf2's site (4 O) and from 1.66 to 1.96 Å with Hf on Si's site (4 O). The distances that shorten by 0.4 Å or more, to under 3.6 Å, are 4 O–O from 3.14 to 2.65 Å and 2 O–O from 3.59 to 2.90 Å.", "The crystal's gap in r²SCAN is 5.15 eV, and the swap leaves no level deep in it, and no free electrons or holes.", "A learned potential (PET-OMat) gave DFT its first guess, and found no other low minimum by pushing the atoms around this pair, leaving aside any in which it goes back. A further pair was relaxed only with that potential, which puts Hf1–Si (3.49 Å) higher, though it can misrank them."]}, "run_times": {"this_property": ["The learned potential PET-OMat, relaxations of a supercell with an antisite pair (108 atoms, 2 defect positions): 1.9 min on 16 vCPUs (AMD EPYC).", "r²SCAN relaxation in a fixed cell, 2 runs (108 atoms, 4 k-points, 5 steps): 46 to 53 s each on 16 vCPUs (AMD EPYC).", "r²SCAN single point, 3 runs (108 atoms): from 44 s (4 k-points, spin-polarised) to 2.7 min (3×3×3 k-mesh) on 16 vCPUs (AMD EPYC), summing to 4.2 min.", "r²SCAN single point, 2 runs (12 atoms): 6 s (36 k-points) and 12 s (243 k-points) on 4 vCPUs (AMD EPYC).", "Together these used 2.1 vCPU-hours.", "Its runs, timed or not, include those on the perfect crystal."]}}